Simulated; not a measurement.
{"formula": "Sc2Pt2Ga", "space_group": "Immm", "property": "relaxed structure and formation energy", "method": {"name": "r²SCAN", "program": "our DFT code", "known_error": "On alloys and other crystals with few anions or none in our tests, it missed measured formation enthalpies by 0.05 eV per atom and volumes by 1.5% on average. Its competing phases and elements may have used any of our builds. Put on one zero, their energies agreed within 0.13 meV per atom in nine of ten, but about one magnetic run in fifty ended in another state."}, "notes": ["A learned potential took the relaxation's first steps, and DFT finished it. No distortion of lower symmetry was looked for, except any that an order of spins or orbitals brings, so the crystal may be unstable against one.", "The values with spin–orbit coupling rest on a further run, with no atom moved. All the others leave it out. In our tests on six compounds, our DFT code and VASP differed by 0.01 eV per atom on average in the coupling's effect on the formation energy.", "The hull is built from a list of measured and predicted phases of these elements, in the same method. Most of those were relaxed by a learned potential and then loosely by DFT, which in a few left the potential's cell as it was.", "In our tests the cohesive energies of 22 transition metals missed by 0.4 eV per atom on average, and a compound carries its elements' errors in proportion.", "The states at the Fermi level are averaged over about 0.1 eV.", "The formation energy is relative to hcp Sc (ferromagnetic in r²SCAN, unlike the real metal; the moments lower that metal by about 40 meV per Sc atom), fcc Pt and α-Ga.", "Our list of phases has no other structure of this formula, so none was compared."], "structure": {"cell": {"a": 4.255, "b": 5.489, "c": 7.773}, "sites": [["Sc", "4i", 0, 0, 0.3024], ["Pt", "4g", 0, 0.2618, 0], ["Ga", "2b", 0, 0.5, 0.5]], "relaxed_in": "r²SCAN", "before_relaxation": {"source": "a guess, made by putting other elements into a known structure and scaling its cell", "space_group": "Immm", "cell": {"a": 4.163, "b": 5.32, "c": 8.232}, "sites": [["Sc", "4i", 0, 0, 0.2979], ["Pt", "4g", 0, 0.2676, 0], ["Ga", "2b", 0, 0.5, 0.5]]}}, "values": {"formation_energy_eV_per_atom": -1.148, "energy_above_hull_meV_per_atom": 72, "cohesive_energy_eV_per_atom": 5.6, "band_gap_eV": 0.0, "states_at_fermi_level_per_eV_per_atom": 0.51, "unenhanced_sommerfeld_coefficient_mJ_per_K2_per_mol_of_atoms": 1.21, "density_g_per_cm3": 10.06, "volume_Å3_per_atom": 18.15, "magnetic_order": "none", "formation_energy_with_spin_orbit_eV_per_atom": -1.136, "band_gap_with_spin_orbit_eV": 0.0, "states_at_fermi_level_with_spin_orbit_per_eV_per_atom": 0.52, "dimensions_of_bonding": 3, "is_polar": false, "nearest_neighbours_Å": {"Pt–Ga": 2.57, "Sc–Pt": 2.76}, "neighbours": {"Sc": "6 Pt (2 at 2.76 and 4 at 2.93 Å), 5 Sc (1 at 3.07 and 4 at 3.57 Å) and 4 Ga (2 at 3.15 and 2 at 3.17 Å)", "Pt": "2 Ga at 2.57 Å, 2 Pt at 2.61 and 2.87 Å and 6 Sc (2 at 2.76 and 4 at 2.93 Å)", "Ga": "4 Pt at 2.57 Å and 8 Sc (4 at 3.15 and 4 at 3.17 Å) [distorted icosahedron]"}, "lowest_mixture_of_other_formulas": [{"formula": "ScPtGa", "space_group": "Pnma", "share_of_atoms": 0.6, "formation_energy_eV_per_atom": -1.152, "structure_is_from": "the Materials Project"}, {"formula": "ScPt", "space_group": "Cmcm", "share_of_atoms": 0.4, "formation_energy_eV_per_atom": -1.32, "structure_is_from": "OQMD"}], "energy_above_that_mixture_meV_per_atom": 72}, "notes_on_the_results": {"notes": ["The ScPt in the mixture lies 15 meV per atom below a measured form, which is in space group Pm-3m (COD 1523662).", "No lower state came from starting with parallel or opposed spins."]}, "run_times": {"relaxation_and_ground_state": ["The learned potential PET-MAD, first guess at the structure, which DFT may not use (5 atoms): 16 s on 4 vCPUs (AMD EPYC).", "Our DFT code, r²SCAN single point, 9 runs: from 7 s (5 atoms, 384 k-points, light settings) to 21 s (10 atoms, 192 k-points, spin-polarised, light settings) on 4 vCPUs (AMD EPYC), summing to 2.0 min.", "Our DFT code, r²SCAN single point, 2 runs (10 atoms, 192 k-points, spin-polarised, light settings): 8 to 11 s each on 16 vCPUs (AMD EPYC).", "Our DFT code, r²SCAN relaxation (5 atoms, 540 k-points, 5 steps): 21 s on 4 vCPUs (AMD EPYC).", "Our DFT code, r²SCAN relaxation (5 atoms, 1,152 k-points, 5 steps): 12 s on 16 vCPUs (AMD EPYC).", "Our DFT code, r²SCAN single point with band energies (5 atoms, 576 k-points, bands at 356 k-points): 21 s on 4 vCPUs (AMD EPYC).", "Our DFT code, r²SCAN single point with density of states (5 atoms, 7×7×7 k-mesh, 14×14×14 k-mesh for the density of states): 11 s on 4 vCPUs (AMD EPYC).", "Our DFT code, r²SCAN+SOC single point with density of states (5 atoms, 7×7×7 k-mesh, 14×14×14 k-mesh for the density of states): 21 s on 16 vCPUs (AMD EPYC).", "Together these used 26 vCPU-minutes."]}}